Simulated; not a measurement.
{"formula": "SrPtAl", "space_group": "Pnma", "property": "plasma frequency and Fermi velocity", "method": {"name": "r²SCAN", "program": "The DFT code and BoltzTraP2 26.3.1", "known_error": "In our tests on 28 metals, its plasma frequencies missed the measured ones by 13% in the median and were mostly too high, most of all in the magnets Fe and FeSn, at 1.7 and 2.6 times the measured."}, "notes": ["BoltzTraP2 interpolated the bands from 900 irreducible k-points. The sums over the Fermi surface are at 300 K, without spin–orbit coupling. The plasma frequency is Drude's, unscreened. All electrons are taken to have one mean free path λ, which isn't calculated. Correlations that make electrons heavier are left out."], "caution": "The crystal's structure or ground state is in some doubt; see the notes after the results.", "structure": {"cell": {"a": 7.489, "b": 4.249, "c": 8.577}, "sites": [["Sr", "4c", 0.0284, 0.25, 0.1789], ["Pt", "4c", 0.2951, 0.25, 0.8987], ["Al", "4c", 0.1329, 0.25, 0.5519]], "relaxed_in": "r²SCAN", "starting_structure": "a calculated one from the Alexandria database"}, "values": {"plasma_frequency_eV": 3.75, "rms_fermi_velocity_1e5_m_per_s": 5.08, "resistivity_times_mean_free_path_1e-16_ohm_m2": 19.2, "lowest_plasma_frequency_eV": 3.16, "highest_plasma_frequency_eV": 4.57, "resistivity_times_mean_free_path_along_best_axis_1e-16_ohm_m2": 12.8, "resistivity_times_mean_free_path_along_worst_axis_1e-16_ohm_m2": 27.0}, "ground_state": {"method": "r²SCAN", "program": "dft", "energy_above_hull_meV_per_atom": 56, "magnetic_order": "none"}, "notes_on_the_results": {"notes": ["The plasma frequency is 4.57 eV along b, 3.37 along c and 3.16 along a, with a root mean square of 3.75. On their own k-mesh, these sums have 0.47 states per eV and atom at the Fermi level.", "The resistivity times λ is 12.8 × 10⁻¹⁶ Ω m² along b, 24.2 along a and 27.0 along c, with a harmonic mean of 19.2.", "The remaining notes are on the crystal's structure and ground state.", "The crystal lies 56 meV per atom above another structure of this formula, one from Alexandria in space group P4/nmm."]}, "run_times": {"this_property": ["r²SCAN single point with band energies, 7 runs (12 atoms, 168 k-points): from 12 s (bands at 140 k-points) to 35 s (bands at 900 k-points) on 16 vCPUs (Intel Xeon), summing to 2.8 min.", "BoltzTraP2, band interpolation and Boltzmann transport, 4 runs (12 atoms, 8 bands): from 3 s (60 irreducible k-points) to 9 s (900 irreducible k-points) on 4 vCPUs (AMD EPYC), summing to 21 s.", "Together these used 46 vCPU-minutes."]}}